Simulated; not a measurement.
{"formula": "Sc2Ru5ZnB2", "space_group": "P4/mbm", "property": "Bader charges", "method": {"name": "r²SCAN, with Bader's analysis of the density", "program": "our DFT code", "known_error": "In our tests on over 100 crystals, our DFT code's and VASP's mean charges of an element differed by 0.01 e in the median, and by about 0.3 e at most, in perchlorates, where our DFT code's match a calculation with all the electrons."}, "notes": ["Sites are numbered by element in the order of the structure's list, and are given only where an element's atoms differ by 0.05 e or more.", "A Bader charge is not an oxidation state: in a salt it's usually smaller, and in an alloy it also counts how the atoms share the space.", "Our own script averages the atoms' charges, and gives any maximum of the density on a bond between two like atoms of a non-metal or metalloid to those atoms.", "Electrons between the atoms, as in an electride, count as an atom's unless the density has a maximum there."], "structure": {"cell": {"a": 9.284, "c": 3.024}, "sites": [["Sc", "4g", 0.1738, 0.6738, 0], ["Ru", "2c", 0, 0.5, 0.5], ["Ru", "8j", 0.0718, 0.2147, 0.5], ["Zn", "2a", 0, 0, 0], ["B", "4g", 0.3737, 0.8737, 0]], "relaxed_in": "r²SCAN", "starting_structure": "a calculated one from the Alexandria database"}, "values": {"mean_charges_e": {"Sc": 1.59, "Ru": -0.52, "Zn": 0.08, "B": -0.33}, "charges_of_unlike_sites_e": {"Ru1": -0.45, "Ru2": -0.54}, "mean_basin_volumes_Å3": {"Sc": 9.7, "Ru": 16.8, "Zn": 11.8, "B": 7.7}}, "ground_state": {"method": "r²SCAN", "program": "our DFT code", "energy_above_hull_meV_per_atom": 20, "magnetic_order": "none"}, "run_times": {"this_property": ["Our DFT code, r²SCAN single point with Bader charges (20 atoms, 352 k-points): 21 s on 16 vCPUs (AMD EPYC)."]}}